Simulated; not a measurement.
{"property": "adsorption energy beyond DFT", "adsorbate": "SiMe3(NMe2)", "adsorbate_name": "(dimethylamino)trimethylsilane", "adsorbate_formula": "C5H15NSi", "surface": "a free monolayer of MoS₂", "series": ["Adsorption of trimethylsilyl compounds, Me3SiX, on a free monolayer of MoS₂, changing the group X", "Adsorption of SiMe3(NMe2) on layered materials, changing the material"], "definition": "The energy of the slab with one adsorbate, less those of the relaxed clean slab and the free adsorbate, so that a negative one means binding. It has no zero-point, thermal or spin–orbit term.", "slab": "The sheet has the bulk crystal's lattice, and one atom is held so that it can't drift. Its cell has 32 S and 16 Mo, and one adsorbate on one side, which is 0.72 per nm².", "structures": "A value beyond DFT is from single points on r²SCAN+rVV10's lattice and structures, and not at its own minimum. The structure with the adsorbate is the lowest found in which it stays whole, from poses that learned potentials proposed. No atom of it is within bonding distance of the surface, and it has no ordinary hydrogen bond.", "methods": {"RPA": "Exact exchange and the RPA's correlation on PBEsol's orbitals, with PAW, cutoffs of 570 eV for the orbitals and 200 eV for the response, and the DFT code's own corrections for that cutoff and for the mesh. It takes the whole slab, without spin, in a cell 20 Å high, with the k-point (0.5, 0.5), and the free adsorbate in a box. rSE adds renormalised single excitations.", "the functionals": "Plane-wave PAW DFT, with a dipole correction and Gaussian smearing of 0.01 eV, extrapolated to none. r²SCAN+rVV10 relaxed the slabs at a cutoff of 570 eV with a shifted 2×2 mesh. rev-vdW-DF2, RPBE-D3, HSE06-D3 and ωB97M-V are self-consistent single points on those structures, at 510 eV (570 for ωB97M-V). D3 is the dftd3 library's, with zero damping for RPBE and Becke–Johnson damping for HSE06. The free adsorbate is in a box, at Γ, relaxed from a conformer that the learned potential OrbMol chose. The DFT code's cutoffs are the middle of a smooth edge, and its single points have its search for lower electronic states. The slab's runs have no spin, and that with the adsorbate was tested for a magnetic state."}, "known_errors": {"beyond DFT": "This sort of face and adsorbate is unchecked against measurements. In 76 adsorptions on covalent faces, mostly weak ones (with a median of 0.4 eV), correcting a cluster to CCSD(T) moved RPA+rSE by 0.03 eV (6%) on average, and the RPA alone lay 0.09 eV (17%) from the result. In tests of convergence alone, a finer mesh or a higher response cutoff moved the RPA by 0.01 eV (1%) on average.", "the functionals": "Against 9 measured energies of hydrocarbons, N₂ and CO on graphite or graphene, r²SCAN+rVV10 passed our check. It missed them by 0.01 eV on average (3% of their mean), and changes between like cases by 0.02 eV (7%). The other methods' errors in the energies were 6% in rev-vdW-DF2 and 6% in RPBE-D3. None of those adsorbates had Si, so this case counts as unchecked. In 76 adsorptions of molecules on silicon and, less often, its oxide and nitride, mostly weak ones, the mean differences from our values corrected to CCSD(T) were 8% (0.05 eV) for r²SCAN+rVV10, 10% for rev-vdW-DF2, 12% for ωB97M-V, 15% for RPBE-D3 and 17% for HSE06-D3. In 70 random cases, two searches that were at least as thorough as this one differed by over 0.05 eV in five (by up to 1.2 eV, or about 50%), and in a sixth only one of them found a minimum with the molecule whole. So a lower structure is missed in a few per cent or more. In 25 cases, 1.3 to 2 times the area moved the energy by 0.02 eV on average (1%), and 0.19 at most. In 27 cases on nine crystalline faces, a slab half as thick again moved it by 0.01 eV on average (1%) and 0.08 at most, but on rutile TiO₂(110) the thickness moved it by up to 0.3 eV (12%)."}, "adsorption_energy_eV": {"RPA+rSE": -0.56, "RPA": -0.41, "r²SCAN+rVV10": -0.54, "rev-vdW-DF2": -0.54, "RPBE-D3": -0.61, "HSE06-D3": -0.76, "ωB97M-V": -0.66}, "agreement": "All the methods agree on the sign.", "parts_of_RPA+rSE_eV": {"without_correlation": 0.66, "RPA_correlation": -1.07, "single_excitations": -0.15}, "structure": {"about": "In Å, from the slab's nearest atom, with z along the outward normal.", "cell_ang": [[12.693, 0.0, 0.0], [-6.346, 10.992, 0.0], [0.0, 0.0, 24.0]], "adsorbate": ["Si -3.13 1.80 3.96", "C -3.10 3.59 3.44", "H -4.02 4.09 3.76", "H -2.27 4.14 3.89", "H -3.03 3.70 2.36", "C -4.71 0.97 3.41", "H -5.57 1.58 3.70", "H -4.85 -0.01 3.87", "H -4.75 0.84 2.33", "C -3.02 1.71 5.83", "H -3.03 0.67 6.18", "H -3.86 2.22 6.30", "H -2.11 2.18 6.20", "C -0.47 1.58 3.36", "N -1.78 0.98 3.20", "C -1.72 -0.46 3.33", "H -0.51 2.65 3.18", "H 0.23 1.15 2.63", "H -0.04 1.41 4.36", "H -2.70 -0.91 3.14", "H -1.38 -0.79 4.32", "H -1.03 -0.88 2.59"], "nearest_atoms_of_the_slab": ["S 0.00 0.00 0.00", "S -1.58 2.74 0.01", "S -3.17 0.00 0.01", "S -6.35 0.00 0.01", "S -3.17 5.50 0.01", "S -4.76 2.75 0.01", "S -1.59 -2.75 0.01", "S 1.59 2.75 0.01", "Mo -4.76 0.91 -1.54", "Mo -3.17 3.66 -1.54"]}, "run_times": ["the RPA on PBEsol's orbitals, in the DFT code (70 atoms): 52 s on one H200.", "the RPA on PBEsol's orbitals, in the DFT code (48 atoms): 52 s on one H100.", "the RPA on PBEsol's orbitals, for the free adsorbate, in the DFT code (22 atoms): 42 s on one H200."]}